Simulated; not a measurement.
{"material": "amorphous Sb₁₇As₁₁Se₆₁S₁₁", "family": "infrared chalcogenide glasses", "design": {"base": "Se", "second": "Sb", "second_percent": 17, "third": "S", "third_percent": 11, "fourth": "As", "fourth_percent": 11}, "nominal_atomic_percent": {"As": 11.0, "S": 11.0, "Sb": 17.0, "Se": 61.0}, "method": "One cell of this glass. A learned potential (a NEP) made a melt of about 100 atoms at 1400 K. The DFT code then cooled it on r²SCAN+rVV10's own forces, from 1200 to 300 K at 14 K/ps under 0.3 GPa, at Γ, with large-core PAW datasets, a cutoff of 300 eV, a smearing of 0.15 eV, steps of 7 fs and a loose convergence of the electrons. It then relaxed the atoms and the volume at 0 K, with its usual datasets. One cell's values scatter about the glass's. The load was chosen to bring six trial glasses near their measured densities when a learned potential cooled them. So fast a quench leaves more disorder than a real glass has, and the composition may really crystallise or unmix. The DFT code calculated the cells in r²SCAN+rVV10 at Γ, without spin. A cell counts as relaxed if no force is over 0.15 eV/Å. A learned potential proposes how the ions follow a strain or a field, and directions in which it slides are pinned. That can leave one cell's modulus a fifth too high. The moduli are Voigt's averages, an upper bound. Neighbours are counted within 0.4 Å of the sum of their covalent radii but not across four-membered rings, and their means are over the atoms. The mean bond length averages each kind of bond's median. The formation energy is from the elements' crystals, in the same build and at the same cutoff but on their own k-meshes, with no correction. The electrons' responses are plain r²SCAN's. ε∞ and the Born charges are by perturbation theory, on a shifted 2×2×2 mesh. The spectrum is the DFT code's, of independent electrons on a 2×2×2 mesh, with the empty bands raised by HSE06's shift. Tauc's line is fitted where α is 100,000 to 400,000 per cm. The index is at 1550 nm, from that spectrum alone. The index leaves out the defects' absorption, below the Tauc gap or under 0.25 eV in r²SCAN. From that cut up to the foot of the range of Tauc's fit, or to 0.2 eV above the cut if that is higher, ε₂ is capped by a curve of Tauc's form, (1 − cut/E)², which is scaled to meet the spectrum there, so that ε₂ falls to zero with no step. That shape is a choice. The cut, and the share of ε₂ that the cap keeps, are the whole glass's. A nearly gapless cell's index can be a fifth from the others'. In plain r²SCAN this cell's gap is 1.29 eV at Γ, but 1.24 eV on the spectrum's mesh, so a gap at Γ overstates its band gap.", "check_against_measurements": "None of these values has been checked against measurements.", "atoms_in_the_cell": {"As": 11, "S": 11, "Sb": 17, "Se": 61}, "density_g_per_cm3": 4.443, "youngs_modulus_gpa": null, "mean_coordination": 2.3, "mean_bond_length_angstrom": 2.468, "formation_energy_ev_per_atom": -0.066, "static_dielectric_constant": 12.781, "refractive_index": 2.799, "tauc_gap_ev": 1.663, "bulk_modulus_gpa": null, "shear_modulus_gpa": null, "electronic_dielectric_constant": 8.009, "hse06_gap_between_levels_at_gamma_ev": 1.758, "failures": [], "structure_relaxed_by_dft": {"cubic_cell_side_angstrom": 14.444, "positions_angstrom": {"As": [[5.236, 0.275, 13.406], [13.63, 8.372, 1.106], [10.657, 5.146, 6.437], [3.646, 0.274, 7.673], [0.935, 8.807, 4.789], [7.866, 14.24, 2.543], [3.895, 9.855, 2.893], [6.776, 3.057, 4.246], [11.411, 14.119, 13.232], [5.179, 6.247, 3.86], [10.278, 4.018, 11.459]], "S": [[12.014, 0.502, 11.149], [4.4, 11.631, 1.622], [7.712, 11.361, 0.54], [7.337, 7.649, 12.26], [1.524, 4.894, 7.001], [0.512, 2.72, 11.251], [4.806, 4.979, 5.681], [8.856, 4.422, 13.163], [9.195, 0.07, 13.434], [2.49, 1.898, 8.853], [8.471, 1.893, 3.315]], "Sb": [[8.495, 13.644, 11.235], [3.698, 2.85, 1.755], [10.479, 7.702, 2.341], [8.67, 14.099, 6.057], [13.746, 3.927, 7.606], [5.448, 10.539, 14.103], [0.155, 1.879, 13.487], [12.595, 6.65, 10.198], [8.878, 9.565, 12.225], [2.255, 5.174, 9.433], [12.827, 9.89, 7.627], [3.239, 3.007, 5.568], [1.939, 0.501, 10.808], [5.385, 8.13, 10.882], [3.798, 8.119, 7.209], [6.563, 3.668, 12.517], [13.739, 1.382, 3.977]], "Se": [[0.528, 11.306, 8.271], [13.293, 10.803, 1.239], [10.022, 13.392, 3.221], [9.96, 9.526, 9.841], [7.098, 11.363, 11.564], [0.608, 9.944, 12.452], [11.96, 13.26, 9.738], [3.806, 11.896, 12.478], [3.543, 1.79, 12.56], [12.068, 9.15, 10.822], [13.396, 14.057, 2.107], [0.772, 8.006, 13.742], [5.95, 6.478, 8.837], [8.015, 7.885, 1.574], [5.413, 10.038, 7.956], [14.048, 12.185, 10.255], [2.34, 10.114, 6.229], [4.866, 1.547, 3.793], [14.224, 1.303, 7.324], [8.243, 8.792, 5.869], [7.018, 13.784, 8.06], [12.133, 2.477, 14.107], [10.481, 5.107, 2.54], [2.418, 7.771, 9.413], [13.954, 4.841, 1.446], [6.241, 0.437, 11.226], [9.793, 11.962, 7.17], [12.664, 4.4, 5.307], [9.192, 5.513, 4.522], [12.159, 4.896, 14.366], [1.509, 0.229, 4.882], [10.112, 5.969, 9.998], [11.386, 11.779, 12.606], [6.422, 2.067, 0.144], [9.809, 10.474, 5.38], [1.462, 10.038, 2.751], [11.575, 7.798, 14.418], [1.889, 3.808, 3.551], [6.171, 9.876, 5.727], [1.739, 11.677, 13.58], [1.192, 4.151, 14.406], [8.864, 2.501, 10.198], [2.176, 13.49, 2.969], [3.869, 6.464, 12.203], [10.403, 2.011, 8.479], [13.275, 9.935, 5.062], [5.884, 1.393, 7.842], [13.22, 7.295, 7.753], [9.426, 3.081, 6.638], [3.114, 6.456, 2.603], [4.335, 8.085, 1.318], [4.783, 4.487, 9.199], [11.133, 11.231, 0.455], [7.712, 10.103, 2.344], [5.214, 5.475, 13.857], [3.566, 13.12, 9.34], [6.396, 4.654, 2.46], [2.571, 0.539, 1.138], [12.423, 0.457, 6.044], [11.273, 0.666, 2.059], [6.93, 13.078, 4.431]]}}, "notes_on_the_results": {"why_null": "Values of youngs_modulus_gpa, bulk_modulus_gpa and shear_modulus_gpa that aren't known to be sound are left out."}, "run_times": ["melt and quench on a learned NEP in LAMMPS, and an anneal on PET-MAD-S 1.6, of which only 4 hot melts are used here, 6 runs (100 atoms): 924 to 1,544 s each on 4 vCPUs (AMD EPYC).", "r²SCAN+rVV10 dynamics in the DFT code, for one of a quench's four stages, 16 runs (100 atoms): 239 to 354 s each on one H100.", "r²SCAN+rVV10 relaxation, 4 runs (100 atoms): 127 to 510 s each on 8 vCPUs (Intel Xeon).", "r²SCAN optical spectrum and HSE06 levels in the DFT code, 4 runs (100 atoms): 151 to 592 s each on 16 vCPUs (Intel Xeon).", "r²SCAN+rVV10 elastic constants in the DFT code, with the ions' moves proposed by the learned potential PET-MAD-S 1.6, 4 runs (100 atoms): 202 to 430 s each on 16 vCPUs (AMD EPYC, Intel Xeon).", "r²SCAN response to a field in the DFT code, 4 runs (100 atoms): 21 to 27 s each on one H100.", "r²SCAN+rVV10 force constants in the DFT code, along moves proposed by the learned potential PET-MAD-S 1.6, 4 runs (100 atoms): 184 to 397 s each on 16 vCPUs (AMD EPYC, Intel Xeon)."]}